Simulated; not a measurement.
{"formula": "BaAu2SiTe4", "space_group": "I222", "property": "surface energy and band edges", "of": {"face": "(0 0 1)", "termination": "AuTe2, with BaSi at 1.45 Å beneath it as cut"}, "method": {"name": "r²SCAN+rVV10 on a slab, with HSE06 for the band edges that are marked so", "program": "dft", "known_error": "In our tests on ten faces, ionisation energies were on average 0.4 eV off in HSE06 and 0.8 in r²SCAN, and up to 1.1 and 1.7 too low (MgO), and seven faces' affinities 0.3 and 0.4 eV off on average, and up to 0.9 and 1.2; the surface energy is untested."}, "notes": ["The cut breaks 6.7 Ba–Te (3.59 Å) bonds per nm², besides 6.7 Au–Te (3.34 Å) contacts, for the two new faces together.", "The slab is bare and stoichiometric. A learned potential (PET-OMat) chose its cut and starting positions, from which r²SCAN+rVV10 relaxed it, with its middle held. A reconstruction may have been missed.", "The remaining notes are on the crystal's structure and ground state.", "The ground state's two gaps alone don't show whether spin–orbit coupling has inverted the bands.", "Without spin–orbit coupling, a narrow gap in r²SCAN+rVV10 of a compound of Sb, Te, Hg or Tl can be too wide as well as too narrow."], "caution": "Some of these results are doubtful; see the notes after them.", "values": {"surface_energy_J_per_m2": 0.37, "ionisation_energy_eV": 4.7, "electron_affinity_eV": 4.46, "ionisation_energy_hse06_eV": 4.83, "electron_affinity_hse06_eV": 4.3, "gap_at_face_eV": 0.24, "tensile_surface_stress_averaged_over_directions_N_per_m": 0.8, "outer_atoms_move_out_from_slab_middle_A": {"Au": 0.02, "Te": 0.1}}, "structure": {"cell": {"a": 7.174, "b": 8.279, "c": 8.738}, "sites": [["Ba", "2a", 0, 0, 0], ["Au", "4j", 0, 0.5, 0.1676], ["Si", "2c", 0, 0, 0.5], ["Te", "8k", 0.201, 0.1814, 0.6653]], "relaxed_in": "r²SCAN+rVV10", "starting_structure": "a calculated one from the Open Quantum Materials Database", "slab": {"atoms": 40, "thickness_A": 21.8, "surface_cell": {"a": 7.17, "b": 8.28, "gamma": 90.0}}}, "ground_state": {"method": "r²SCAN+rVV10", "program": "dft", "energy_above_hull_meV_per_atom": 39, "magnetic_order": "none"}, "notes_on_the_results": {"notes": ["The values leave out spin–orbit coupling, which takes the crystal's gap from 0.24 to 0.22 eV, and can move both band edges. If it inverts the bands, the real face may have states that cross the gap."]}, "run_times": {"this_property": ["The learned potential PET-OMat, first guess at the structure, which DFT may not use (8 atoms): 8 s on 4 vCPUs (Intel Xeon).", "The learned potential PET-OMat, screening and relaxations of candidate slabs, 3 runs (at most 128 atoms): from 29 s (1 face) to 5.6 min (12 faces) on 16 vCPUs (AMD EPYC), summing to 7.4 min.", "r²SCAN+rVV10 relaxation in a fixed cell, 7 runs (cell with vacuum): from 29 s (24 atoms, 12 k-points, 4 steps) to 3.1 min (64 atoms, 8 k-points, 7 steps) on 16 vCPUs (AMD EPYC), summing to 8.2 min.", "r²SCAN+rVV10 single point, 13 runs: from 16 s (24 atoms, 16 k-points, cell with vacuum) to 1.8 min (64 atoms, 12 k-points, cell with vacuum) on 16 vCPUs (AMD EPYC), summing to 11 min.", "r²SCAN+rVV10 single point, 5 runs: from 14 s (8 atoms, 128 k-points) to 34 s (24 atoms, 6 k-points, cell with vacuum) on 4 vCPUs (AMD EPYC), summing to 2.0 min.", "r²SCAN+rVV10 single point with band energies, 3 runs (cell with vacuum): from 65 s (40 atoms, 16 k-points, bands at 16 k-points) to 3.4 min (64 atoms, 12 k-points, bands at 17 k-points) on 16 vCPUs (AMD EPYC), summing to 5.8 min.", "r²SCAN+rVV10 single point with band energies (8 atoms, 4×4×4 k-mesh, bands at 1 k-point): 12 s on 4 vCPUs (AMD EPYC).", "HSE06 single point (8 atoms, 4×4×4 k-mesh): 25 s on 16 vCPUs (AMD EPYC).", "HSE06 single point with band energies (8 atoms, 4×4×4 k-mesh, bands at 4 k-points): 59 s on 16 vCPUs (AMD EPYC).", "HSE06 single point, 3 runs (6 k-points, cell with vacuum): from 75 s (24 atoms) to 6.2 min (48 atoms) on 16 vCPUs (AMD EPYC), summing to 8.7 min.", "Together these used 11 vCPU-hours.", "These runs were for 4 cuts of its faces together."]}}